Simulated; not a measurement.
{"formula": "Mg4Pt3Au", "space_group": "P4/mmm", "property": "optical response and colour of a metal", "method": {"name": "r²SCAN", "program": "dft", "known_error": "In our tests on 21 metals, its reflectance near 633 nm missed the measured one by 4 percentage points in the median, but by 19 to 28 in copper, TiN and AuAl₂, and in an earlier test by 38 in VN."}, "notes": ["The spectrum is that of independent particles, without local fields or spin–orbit coupling. The free electrons' damping isn't calculated, but taken as 0.1 eV. The transitions between bands are smeared by 0.1 eV, and their lifetimes, which would smooth peaks and dips, are left out.", "A reflectance is a flat surface's at normal incidence, and the colour is that of its mirror reflection in daylight. They and ε are means over polarisations. The film is free-standing and has that mean ε, and the sunlight is AM1.5G. The sphere is far smaller than the wavelength, and a value for a range is a mean over photon energy.", "The lowest plasmon is taken as the first energy at which ε₁ rises through zero with an ε₂ under 2, or under 5 if that zero is sharp. The strongest peak of energy loss can lie far higher. Over 8 eV ε₁ often grazes zero, so the plasmon can be many eV wide, and another zero could have counted. Its energy hasn't been tested against measurement."], "structure": {"cell": {"a": 3.018, "c": 14.001}, "sites": [["Mg", "2g", 0, 0, 0.1217], ["Mg", "2g", 0, 0, 0.3648], ["Pt", "1c", 0.5, 0.5, 0], ["Pt", "2h", 0.5, 0.5, 0.2449], ["Au", "1d", 0.5, 0.5, 0.5]], "relaxed_in": "r²SCAN", "starting_structure": "a guess, made by putting other elements into another crystal's structure, and relaxing or resizing it with learned potentials"}, "values": {"unscreened_plasma_energy_of_free_electrons_eV": 6.62, "least_unscreened_plasma_energy_over_polarisations_eV": 6.12, "polarisation_of_plasmon_and_onset": "along c", "lowest_plasmon_eV": 15.88, "interband_onset_eV": null, "reflectance_percent": {"450 nm": 67, "550 nm": 69, "633 nm": 70, "650 nm": 70}, "permittivity_at_633_nm": {"ε1": -14, "ε2": 17}, "interband_ε2": {"0.5 eV": 88, "0.75 eV": 54, "1 eV": 30, "1.25 eV": 20, "1.5 eV": 17, "2 eV": 16, "3 eV": 7.7, "5 eV": 4.1}, "plasmonic_quality_−ε1/ε2_at_633_nm": 0.83, "colour_CIELAB": {"L*": 86, "a*": 1, "b*": 2, "C*": 2}, "sunlight_absorbed_by_an_opaque_piece_percent": 25, "daylight_through_a_10_nm_film_percent": 27, "width_of_hyperbolic_range_eV": 0.0, "absorption_of_a_small_sphere_in_water_um2_per_um3": {"400 to 700 nm": 18, "700 to 1350 nm": 3.5}, "mean_interband_ε2_from_800_to_2500_nm": 37}, "ground_state": {"method": "r²SCAN", "program": "dft", "energy_above_hull_meV_per_atom": 7, "magnetic_order": "none"}, "notes_on_the_results": {"notes": ["The free electrons' plasma energy is 6.62 eV (6.1 across c and 7.5 along c). The plasmon is given for light polarised along c, where the crystal conducts best. That polarisation's ε₁ first rises through zero at 6.90 eV, but with an ε₂ of 2.7 that is too damped to count as a plasmon. With such a loss a zero counts only if its width is under a fifth of its energy, and this one's width is 4.08 eV. The lowest zero that is sharp, or has little loss, is the plasmon at 15.88 eV.", "For light polarised along c, the ε₂ of the transitions between bands is already over 1 at 0.3 eV, the lowest energy that is looked at, so no onset is given. A clear window, in which it stays under 1 just above the plasmon, is looked for only where the plasmon lies under 5 eV.", "At 633 nm, depending on the polarisation, it reflects 67% across c and 76% along c, a contrast of 8 points by the unrounded values.", "The absorption of a small sphere of it in water has no strong, clear peak between 0.5 and 5 eV, but rises to 100 μm² per μm³ by 5 eV. The sphere's plasmon needs ε₁ near −3.5 and a small ε₂.", "From 6.91 eV to 7.46 eV, ε₁ is negative for one polarisation and positive for another. But to count as hyperbolic it has to be larger in size than ε₂ in both, and no such range is 0.05 eV wide. Within that stretch it comes nearest at 7.12 eV, where ε is −0.25 + 2.9i across c and 0.23 + 2.7i along c."]}, "run_times": {"this_property": ["r²SCAN single point with independent-particle optics (8 atoms, 484 k-points, 242-point k-mesh for the optics, 112 bands, k·p interpolation between the k-points): 71 s on 4 vCPUs (AMD EPYC)."]}}